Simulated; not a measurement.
{"formula": "Y2Pd3ZnGa4", "space_group": "P-4m2", "property": "Bader charges", "method": {"name": "r²SCAN, with Bader's analysis of the density", "program": "our DFT code", "known_error": "In our tests on over 100 crystals, our DFT code's and VASP's mean charges of an element differed by 0.01 e in the median, and by about 0.3 e at most, in perchlorates, where our DFT code's match a calculation with all the electrons."}, "notes": ["Sites are numbered by element in the order of the structure's list, and are given only where an element's atoms differ by 0.05 e or more.", "A Bader charge is not an oxidation state: in a salt it's usually smaller, and in an alloy it also counts how the atoms share the space.", "Our own script averages the atoms' charges, and gives any maximum of the density on a bond between two like atoms of a non-metal or metalloid to those atoms.", "Electrons between the atoms, as in an electride, count as an atom's unless the density has a maximum there."], "structure": {"cell": {"a": 4.131, "c": 10.712}, "sites": [["Y", "2g", 0, 0.5, 0.2515], ["Pd", "1a", 0, 0, 0], ["Pd", "2g", 0, 0.5, 0.6354], ["Zn", "1b", 0.5, 0.5, 0], ["Ga", "1c", 0.5, 0.5, 0.5], ["Ga", "1d", 0, 0, 0.5], ["Ga", "2g", 0, 0.5, 0.8641]], "relaxed_in": "r²SCAN", "starting_structure": "a calculated one from the Alexandria database"}, "values": {"mean_charges_e": {"Y": 1.78, "Pd": -1.16, "Zn": -0.08, "Ga": 0.0}, "charges_of_unlike_sites_e": {"Pd1": -0.92, "Pd2": -1.28, "Ga1": 0.21, "Ga2": 0.19, "Ga3": -0.2}, "mean_basin_volumes_Å3": {"Y": 16.2, "Pd": 22.5, "Zn": 16.1, "Ga": 16.7}}, "ground_state": {"method": "r²SCAN", "program": "our DFT code", "energy_above_hull_meV_per_atom": 47, "magnetic_order": "none"}, "run_times": {"this_property": ["Our DFT code, r²SCAN single point with Bader charges (10 atoms, 486 k-points): 45 s on 4 vCPUs (AMD EPYC)."]}}